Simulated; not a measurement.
{"material": "amorphous C₅₃H₄₇ at 1.947 g/cm³", "nominal_atomic_percent": {"C": 53.0, "H": 47.0}, "how_its_cells_were_made": "Learned potentials (NEPs) cooled 6 melts of about 149 atoms (starting temperature 4000 K) at 8.8 to 35 K/ps, at the stated density. Of several coolings of each, the amorphous one of lowest energy was annealed by the learned potential PET-MAD. The amorphous ones were 5 from NEP89. VASP, in r²SCAN+rVV10 without spin, then relaxed each glass's atoms at 0 K. Springs hindered gas molecules from forming while it was hot. The density is an input. So fast a quench leaves far more dangling bonds than a real film has, and the composition may really crystallise or unmix.", "remarks": ["Some of these results are doubtful; see the notes after them."], "cells": 5, "density": {"method": "It's an input.", "g_per_cm3": 1.95}, "pressure": {"method": "The static pressure at that density, in r²SCAN+rVV10 by our DFT code.", "known_error": "It was within 1.5 GPa of VASP's in 19 films. It depends on the quench, and isn't a prediction of a deposited film's stress.", "caution": "Some of these results are doubtful; see the notes after them.", "gpa": 13.8, "notes_on_the_results": {"caution": ["At this density the quenched network is strongly compressed, so the values below aren't those of a film that is free of stress."]}}, "thermal_conductivity": {"method": "Calculated by the harmonic theory of Allen and Feldman, in r²SCAN+rVV10 without spin, by our plane-wave PAW DFT code. That relaxed each cell's atoms again at its volume, to 0.003 eV/Å, and found its force constants by perturbation theory, at 500 eV and the k-point (¼, ¼, ¼). They were interpolated to 4×4×4 wavevectors, with the long-ranged forces of the Born charges. Those forces are left out in cells 1, 3, 4 and 5, where the filled and empty levels at that k-point, which may be a defect's, lie within 0.5 eV, and the levels there are smeared by 0.05 eV. A mode's diffusivity sums its couplings to the others by the heat flux, and we gave that sum's delta function a Gaussian's standard deviation of 2.5 to 2.6 meV, which is four spacings of the lower half of the modes. The modes have Bose–Einstein statistics, and the structure is frozen at every temperature. Anharmonicity, the long free paths of sound waves, any electrons' heat and a film's interfaces are left out.", "known_error": "It failed its check, and can read far too low. For 17 films of silicon nitride, silicon and carbon at room temperature, it gave a median 0.7 of the measured value, and 0.4 to 1.0 for eight in ten. It told them apart no better than one constant does. Hydrogenated silicon came out at a third of the measured value, and a bulk diamond-like carbon at under a tenth. Three carbon films read 0.8 to 1.5 at room temperature, and 0.4 to 0.9 at 100 K.", "numerical_tests": "In tests on ten networks' cells, more k-points moved the value at 300 K by 1% or less, and the Born charges' forces by up to 3%. Twice the atoms raised silicon's by 11%. VASP's force constants, with our own sum, agreed within about 1% in one cell.", "cautions": ["Some of these results are doubtful; see the notes after them."], "at_300_k_w_per_m_k": 1.09, "its_standard_error_over_the_cells": 0.01, "by_cell_at_300_k_w_per_m_k": {"1": 1.09, "2": 1.1, "3": 1.13, "4": 1.04, "5": 1.07}, "thermal_diffusivity_at_300_k_mm2_per_s": 0.565, "by_temperature_w_per_m_k": {"100 K": 0.379, "150 K": 0.603, "200 K": 0.793, "250 K": 0.952, "300 K": 1.09, "400 K": 1.29, "500 K": 1.43, "600 K": 1.53}, "notes_on_the_results": {"cautions": ["In every cell, halving or doubling the Gaussian changes the value at 100 K by 10 to 13%."]}}, "minimum_thermal_conductivity": {"method": "Cahill and Pohl's formula, for comparison, with the speeds of sound from Voigt's averages of VASP's r²SCAN+rVV10 elastic constants. For those a learned potential proposed how the ions follow a strain.", "known_error": "For 17 films, the value at 300 K was a median 0.75 of the measured one, and 0.55 to 1.5 for eight in ten. It told them apart no better than one constant does.", "longitudinal_and_transverse_speeds_km_per_s": [10.5, 5.56], "at_300_k_w_per_m_k": 2.0, "at_high_temperature_w_per_m_k": 3.7}, "thermodynamics": {"method": "Our harmonic sums over the same r²SCAN+rVV10 modes of our DFT code, at constant volume.", "known_error": "They weren't checked against measurements. They leave out anharmonicity, expansion, the glass transition and the configurational entropy.", "heat_capacity_j_per_g_k": {"100 K": 0.205, "150 K": 0.387, "200 K": 0.579, "250 K": 0.78, "300 K": 0.987, "400 K": 1.39, "500 K": 1.73, "600 K": 2.02}, "vibrational_entropy_at_300_k_j_per_k_and_mole_of_atoms": 4.56, "zero_point_energy_mev_per_atom": 241.0}, "vibrations": {"method": "Our sums over the same harmonic r²SCAN+rVV10 modes and Allen–Feldman diffusivities of our DFT code, with the cells pooled. A participation ratio is 1 where all atoms share a mode's energy equally.", "known_error": "They weren't checked against measurements. In four cells of various glasses, VASP's wavenumbers agreed within about 5 cm⁻¹ (root mean square). So small a cell describes the lowest band poorly, and overstates a localised mode's participation ratio.", "columns": ["per cent of the modes", "their mean diffusivity in mm²/s", "per cent of the conductivity at 300 K", "their mean participation ratio at Γ", "per cent of the infrared intensity at Γ, by the Born charges of cell 2"], "by_wavenumber_per_cm": {"0 to 200": [3.8, 1.185, 28.2, 0.27, 0.4], "200 to 400": [9.1, 0.683, 34.3, 0.34, 2.7], "400 to 600": [9.6, 0.513, 20.7, 0.36, 4.3], "600 to 800": [8.2, 0.401, 9.4, 0.31, 4.9], "800 to 1000": [10.2, 0.239, 4.1, 0.28, 12.4], "1000 to 1200": [11.7, 0.173, 2.0, 0.28, 9.3], "1200 to 1400": [17.7, 0.126, 1.1, 0.24, 24.1], "1400 to 1600": [11.7, 0.061, 0.2, 0.14, 18.6], "1600 to 1800": [2.3, 0.01, 0.0, 0.03, 5.3], "2600 to 2800": [0.1, 0.0, 0.0, 0.01, 0.0], "2800 to 3000": [1.2, 0.002, 0.0, 0.01, 2.1], "3000 to 3200": [10.1, 0.005, 0.0, 0.02, 10.1], "3200 to 3400": [4.2, 0.002, 0.0, 0.01, 4.8], "3400 to 3600": [0.1, 0.0, 0.0, 0.01, 1.0]}}, "notes_on_the_results": {"remarks": ["1 of the 6 melts ended with crystallites or stacked layers, and is left out."]}, "run_times": ["r²SCAN+rVV10 relaxation, perturbation theory and Allen–Feldman sums in our DFT code, 4 runs (149 atoms): 441 to 1,230 s each on 16 vCPUs (AMD EPYC).", "r²SCAN+rVV10 relaxation, perturbation theory with a field and Allen–Feldman sums in our DFT code (149 atoms): 593 s on 16 vCPUs (AMD EPYC)."]}